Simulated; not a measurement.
{"formula": "ScCoPdGa", "space_group": "F-43m", "property": "magnetocrystalline anisotropy and orbital moments", "method": {"name": "r²SCAN with spin–orbit coupling, in the projected form, by second variation, summed by tetrahedra", "program": "dft", "known_error": "On 20 ferromagnetic metals in our tests, given their measured structures and orders, it had the measured easy direction for 16 and the anisotropy constant within a factor of two for 10, but another order can reverse its sign. r²SCAN has no unique form for spins that can tilt. On 60 random magnets with small cells, in the DFT code but with smearing, older PAW data and coarser k-meshes, the spin–orbit part in its multicollinear form, which we trust less, differed from the projected form's by a median of 21%, and had the other sign for 6. In the projected form, second variation came within 10% of self-consistent runs for 56 of the 58 of those that had both."}, "notes": ["The anisotropy is for 0 K, and includes the dipolar energy. We haven't tested the orbital moments against measurements.", "The remaining notes are on the crystal's structure and ground state.", "r²SCAN puts the magnetic metals Cr, Fe and Co too low in energy beside many of their compounds, so one that has been made can seem unstable, most of all where that element is among its competing phases.", "r²SCAN can give a metal moments that are too large, or that the real one lacks, and can choose the wrong order."], "structure": {"cell": {"a": 6.195}, "sites": [["Sc", "4a", 0, 0, 0], ["Co", "4c", 0.25, 0.25, 0.25], ["Pd", "4d", 0.75, 0.75, 0.75], ["Ga", "4b", 0.5, 0.5, 0.5]], "relaxed_in": "r²SCAN", "starting_structure": "a calculated one from the Open Quantum Materials Database"}, "values": {"anisotropy_constant_MJ_per_m3": -0.55, "anisotropy_energy_meV_per_magnetic_atom": -0.2, "easy_plane_at_right_angles_to": "c", "direction_is_clear_of_the_k_point_error": true, "orbital_moments_μB": {"spins along c": {"Co": 0.054, "Pd": 0.01}, "spins along a": {"Co": 0.057, "Pd": 0.002}}}, "ground_state": {"method": "r²SCAN", "program": "dft", "energy_above_hull_meV_per_atom": 44, "magnetic_order": "antiferromagnetic"}, "notes_on_the_results": {"notes": ["In the calculated order, spins are opposed in 2/3 of the Co–Co pairs at 4.38 Å and in none at 6.19 Å. The real crystal's pattern can be another.", "Spin–orbit coupling is added to the collinear state by second variation. In r²SCAN the spin moments within atomic spheres are Co ±1.57, Pd ±0.05 μB.", "The spins lie in the plane at right angles to c. Along c they cost 0.203 meV per magnetic atom more, so K = −0.55 MJ/m³, to within about 0.02 from the k-points and how they are summed. The order has less symmetry than the crystal, and this is for the domain whose spins are reversed by the shortest step along [011] and kept by that along [110].", "In meV per magnetic atom, the energy along a less that along c is made of −0.202 from spin–orbit coupling in second variation with smearing, +0.005 from removing the smearing and −0.006 from the dipolar fields between the atoms (without a sample's shape). Half the change in each element's spin–orbit energy is Sc +0.006, Co −0.077, Pd −0.139, Ga +0.009. That splits what two elements cause together equally between them, and would add up to the first part if second order were exact.", "Orbital moments are means over a site's atoms, projected on orthogonalised (Löwdin) atomic orbitals, in second variation, and positive where parallel to the atom's spin.", "The dipolar part is summed over the spin density of the run without spin–orbit coupling. It leaves out each atom's field on itself, taking an atom to be all the points that lie nearest to it.", "In its projected form, r²SCAN sees the spin density only along the direction that is being tested, so a tilt of the spins away from that direction has no exchange field.", "The finest k-mesh has 3,456 points. The directions' energies are summed on it by tetrahedra, which have no smearing but converge more slowly with the k-mesh. The density, the spin and orbital moments and the elements' shares have a Gaussian smearing of 0.1 eV. The PAW data and the cutoff, of 561 eV, are the defaults of the DFT code."]}, "run_times": {"this_property": ["r²SCAN single point (8 atoms, 432 k-points, spin-polarised): 40 s on 4 vCPUs (Intel Xeon).", "NumPy and SciPy, dipolar sum over the spin density: 6 s on 4 vCPUs (Intel Xeon).", "r²SCAN single point with force-theorem magnetic anisotropy, continued from the converged state (8 atoms, 432 k-points, 3,456-point k-mesh for the non-self-consistent bands, spin-polarised): 5.4 min on 4 vCPUs (Intel Xeon).", "Together these used 25 vCPU-minutes."]}}